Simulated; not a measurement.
{"formula": "InSiTe3", "space_group": "C2/m", "property": "point defect", "of": {"defect": "Br on Te's site", "site": ["Te", "8j", 0.2449, 0.1696, 0.7413]}, "method": {"name": "HSE06 supercell at one k-point, with the atoms held where r²SCAN+rVV10 left them after a search in PBEsol, and corrected for its size", "program": "VASP 6.6.1, with our DFT code for the band gap and the permittivities, and pydefect 0.10.1 for the correction"}, "notes": ["Charges from +1 to −1 were calculated, in a supercell of 50 atoms whose images lie 11.9 Å apart. There, at one mean-value k-point, away from Γ, VASP relaxed eleven defect structures with PBEsol, and then, with r²SCAN+rVV10, the best at each charge that the defect held. A relaxation stops, often at its first step in the second functional, once it is predicted to gain under 4 meV more in the first or 8 meV in the second, and that gain is counted. One that runs out of steps may have up to 50 meV left. The size correction (after Kumagai and Oba) uses a static permittivity of 8 to 20 by axis. Of two sites it is on the one that is lowest at a charge of +1, by 0.01 eV in PBEsol. Its other charges were started only there, and on another site its levels may differ.", "Only the nearest neighbours are listed, so longer bonds may be left out.", "A shallow level's depth isn't the hybrid's own, since the model takes its mass and permittivity from the study in r²SCAN.", "The remaining notes are on the crystal's structure and ground state.", "Without spin–orbit coupling, a narrow gap in r²SCAN+rVV10 of a compound of Sb, Te, Hg or Tl can be too wide as well as too narrow.", "With spin–orbit coupling a gap in r²SCAN+rVV10 is usually too narrow, so it needn't be nearer the real one than the gap without."], "caution": "Some of these results are doubtful; see the notes after them.", "structure": {"cell": {"a": 7.067, "b": 12.245, "c": 7.675, "beta": 107.58}, "sites": [["In", "4g", 0, 0.1669, 0], ["Si", "4i", 0.4477, 0, 0.8418], ["Te", "4i", 0.2461, 0, 0.2591], ["Te", "8j", 0.2449, 0.1696, 0.7413]], "relaxed_in": "r²SCAN+rVV10", "starting_structure": "a calculated one from the Alexandria database"}, "values": {"host_band_gap_eV": 1.1, "stable_charges": [1, 0], "further_charges_may_be_stable": true, "transition_levels": [{"charges": "+1/0", "above_valence_band_eV": 1.07, "below_conduction_band_eV": 0.03, "kind": "shallow donor"}]}, "ground_state": {"method": "r²SCAN+rVV10", "program": "our DFT code", "energy_above_hull_meV_per_atom": 0, "magnetic_order": "none"}, "notes_on_the_results": {"notes": ["VASP then ran HSE06 on two of the defect's structures and on the perfect cell, with the atoms held. Those are the states that were stable in r²SCAN or might become so, and the hybrid hasn't tested any other charge. The valence-band top is the perfect cell's highest level, moved by r²SCAN's step from its k-point to the true top, and the gap of 1.1 eV is HSE06's by our DFT code. These values leave out spin–orbit coupling, which narrows the ground state's gap by 0.14 eV.", "As the Fermi level rises through the gap, the defect's charge goes from +1 to 0. (+1/0) is shallow: no deeper state of its electron was found, and a hydrogen-like model with a calculated band mass of 0.45 free-electron masses binds it by roughly 0.029 eV. No negative state was found to be stable in the gap.", "Counting from the valence-band top, the study from r²SCAN+rVV10's energies, in the same gap, has (+1/0) shallow, about 0.029 eV from the conduction-band bottom by a hydrogen-like model.", "At a charge of +1, it has 1 Si at 2.29 Å, where Te had 1 Si at 2.51 Å and 2 In at 3.00 Å (of which 2 In are now 3.47 Å away), and lies 0.3 Å off the site.", "In HSE06 some of the charge is in a band at a charge of 0, so that state is left out.", "At a charge of −1 the extra electrons spread widely from each of the search's usual starting structures that settled in PBEsol, whose conduction band lies too low. So four distorted starting structures were relaxed again at a k-point where that band lies 0.24 eV higher. None gave a settled structure with those electrons localised in the gap. A DX centre isn't ruled out.", "These further numbers aren't settled. A state at a charge of 0 isn't counted, since some of the charge is in a band. If it is counted, then by HSE06's own states, at +1 and 0, (+1/0) lies 0.00 eV inside the conduction band. The energy of so spread an electron depends on the cell. At its one k-point, the perfect crystal's lowest empty level lies 0.16 eV above the conduction-band bottom, and the electron gains up to 0.08 eV by exchange with itself."], "on_the_method": {"known_error": "Twenty donors' levels were 0.13 eV from measured ones on average, but the eight deeper than 0.1 eV were 0.3 off and the worst 1.2."}}, "run_times": {"this_property": ["Our DFT code, r²SCAN single point, 2 runs (10 atoms): 6 s (30 k-points) and 16 s (135 k-points) on 4 vCPUs (AMD EPYC).", "Our DFT code, r²SCAN single point with band energies (10 atoms, 80 k-points, bands at 131 k-points): 10 s on 16 vCPUs (AMD EPYC).", "Our DFT code, r²SCAN single point with band energies, 2 runs (10 atoms, 80 k-points): 12 s (bands at 35 k-points) and 12 s (bands at 30 k-points) on 4 vCPUs (AMD EPYC).", "Our DFT code, HSE06 single point with band energies (10 atoms, 48 k-points, bands at 5 k-points): 2.3 min on 16 vCPUs (AMD EPYC).", "Our DFT code, r²SCAN single point with band energies (10 atoms, 4×4×4 k-mesh, bands at 4 k-points): 12 s on 4 vCPUs (AMD EPYC).", "Our DFT code, r²SCAN DFPT Γ-point phonons, permittivity and Born charges with their ground state (10 atoms, 80 k-points, 7×7×7 k-mesh for the density and further k-points of its own for the field's response): 2.3 min on 16 vCPUs (AMD EPYC).", "pydefect, finite-size charge corrections, 11 runs: 2 to 3 s each on 4 vCPUs (AMD EPYC), summing to 25 s.", "Its runs, timed or not, include those on the perfect crystal, and the semilocal search for the defect's structures."]}}